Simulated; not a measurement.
{"fragment": "CH3CHC(O)CHCHC", "formula": "C6H6O", "face": "Rh(211)", "about": "Part of a network of reactions for the thermal atomic layer deposition of Rh on itself. The slab was cut from the crystal at rev-vdW-DF2's lattice (a = 3.811 Å), and is 8.4 Å thick, with its lowest 50% of atoms held. It has (111) terraces three atoms wide, between (100) steps. In rev-vdW-DF2's tests of this slab with Cl, CO and an adatom, a finer k-mesh than the energies' moved an energy of adsorption by up to 0.02 eV (1.3%), a wider cell (where the site was the same) by 0.006 eV (0.4%), and more held layers by 0.03 eV (1.7%), where the percentages are of those energies' mean size. The clean slab has no moment in rev-vdW-DF2, but r²SCAN+rVV10 has a magnetic state that is 2 meV an atom lower, which isn't used.", "method": "Plane-wave PAW DFT. rev-vdW-DF2 made the structures and vibrations, from starts that learned potentials proposed, and r²SCAN+rVV10, optB88-vdW and RPBE are single points on those structures. optB88-vdW is close kin to rev-vdW-DF2, so their agreement shows little, and RPBE has no dispersion, so it binds large fragments too weakly. A star marks what is adsorbed. Each fragment is alone in its cell on a clean face, where a film that grows is crowded and rough. Energies are electronic, with no zero-point energy unless they say so. The slab is Rh72, with its lowest 36 atoms held, in a cell of 1.07 nm² by 25 Å, with a dipole correction. Its k-mesh is 2×2 shifted for structures and 3×3 for energies, which are extrapolated from a Gaussian smearing of 0.2 eV. Each energy had a search for lower electronic states. rev-vdW-DF2's also tested for a magnet, and the other methods have spin only where it found one. Free molecules and solids were relaxed in rev-vdW-DF2 too, in cells and meshes of their own, and each method has one cutoff for them and the slab. Atoms count as bonded within 1.22 times the sum of their covalent radii plus 0.1 Å, and hollows of different stacking aren't told apart. Wavenumbers are with the slab held still, so by the reduced mass the stretch of a bond to one of its atoms is too low, by up to about half where that atom is much the lighter.", "search": "The learned potential PET-MAD relaxed 112 starts, which were made by docking it at random sites. It then tried 96 changes to the lowest. Another learned potential relaxed 144 more starts. DFT relaxed 5 of the proposed structures.", "known_errors": ["Against 9 binding energies of H, O and small molecules on Ru, Rh and Ir, derived from measurements, the mean absolute error was 0.33 eV (29% of the mean size) in rev-vdW-DF2, 0.49 (43%) in r²SCAN+rVV10, 0.33 (29%) in optB88-vdW and 0.29 (25%) in RPBE. In rev-vdW-DF2, all of them were too strong. RPBE's error is mostly that of NH₃ and two alkanes, which it binds too weakly or not at all. In rev-vdW-DF2, 7 differences between them of over 0.2 eV (0.61 on average) were 25% off, and 100% had the right sign. So rev-vdW-DF2 missed our pass mark (0.2 eV and 25%, with differences under 50% off and 85% right in sign). Trends between faces are barely tested. No measured case had a halogen, a precursor or a large ligand, or was on Mo or a compound.", "A random 75 early fragments were searched again, about three times as hard and from another seed. In rev-vdW-DF2 that found a state over 0.1 eV lower (3% of a mean formation energy) in 6 of them, by at most 0.8 eV. The larger ones among them had had about 50 to 65 starts on PET-MAD, where later ones have 112."], "first_starts_that_became_something_else_on_PET-MAD": {"CH3CHC(O)CHCC* + H*": 2, "cyclo[C(O)CH(CH3)CCHCH]*": 1, "CH3CHC(O)CHCCH*": 1}, "formation_energy_eV": {"reaction": "6 CH4(g) + H2O(g) → CH3CHC(O)CHCHC* + 10 H2(g)", "rev-vdW-DF2": 4.94, "r²SCAN+rVV10": 5.37, "optB88-vdW": 5.03, "RPBE": 7.54, "range": "2.60 eV, 45% of their mean size (0.43 eV without RPBE)", "signs": "agree"}, "in_rev-vdW-DF2": {"bonded": "C to 4 Rh; C to 1 Rh (×4); O to 1 Rh", "bonds_to_the_slab_Å": {"C1–Rh(s)": [2.11, 2.14, 2.16, 2.18], "C2–Rh(s)": [2.25], "C4–Rh(s)": [2.15], "C6–Rh(s)": [2.47], "O7–Rh(s)": [2.07], "C8–Rh(s)": [2.15]}, "own_bonds_Å": {"C1–C2": 1.47, "C2–C4": 1.44, "C4–C6": 1.48, "C6–O7": 1.32, "C6–C8": 1.45, "C8–C10": 1.51}, "bader_charge_e": -0.79, "bader_charges_e": {"C1": -0.39, "C2": -0.06, "C4": -0.1, "C6": 0.66, "O7": -1.04, "C8": -0.09, "C10": 0.02}, "work_function_eV": {"clean": 5.15, "with_it": 4.74}, "d_band_centre_of_the_bonded_atoms_when_clean_eV": -1.71, "largest_move_of_a_slab_atom_Å": 0.1, "wavenumbers_cm-1": "79 98 144 163 181 269 297 312 341 371 391 439 483 526 562 619 819 832 841 851 930 990 1026 1077 1155 1165 1225 1239 1343 1348 1377 1402 1435 2867 2925 2987 2998 3003 3009", "poses_and_their_eV_above_it_on_the_structures_mesh": [["C to 4 Rh; C to 1 Rh (×4); O to 1 Rh", 0.0], ["C to 4 Rh; C to 1 Rh (×3); O to 1 Rh", 0.02], ["C to 3 Rh; C to 1 Rh (×3); O to 1 Rh", 0.02], ["C to 3 Rh; C to 1 Rh (×3); O to 1 Rh", 0.11], ["C to 4 Rh; C to 1 Rh (×4); O to 1 Rh", 0.19]], "structure_Å": "C1 0.00 0.00 0.23; C2 0.99 0.76 1.01; H3 1.83 0.20 1.44; C4 0.86 2.14 1.37; H5 -0.15 2.56 1.43; C6 1.96 3.01 1.84; O7 3.19 2.53 1.91; C8 1.72 4.40 2.17; H9 2.62 4.87 2.59; C10 0.42 4.91 2.74; H11 0.40 4.79 3.83; H12 -0.46 4.40 2.32; H13 0.32 5.99 2.54; Rh(s) -0.75 1.28 -1.37; Rh(s) 1.33 -0.42 -1.39; Rh(s) -0.08 -2.10 0.03; Rh(s) -2.11 -0.42 0.05; Rh(s) 1.65 2.15 -0.63; Rh(s) 1.97 4.72 0.06; Rh(s) 4.09 2.93 0.09"}, "run_times": ["a search for a fragment's poses with the learned potential PET-MAD (85 atoms): 616 s on 16 vCPUs (AMD EPYC).", "relaxations with a learned potential, and not DFT (85 atoms): 28 s on one shared H100.", "rev-vdW-DF2 relaxation of a slab, 6 runs (72 to 85 atoms): 34 to 211 s each on 16 vCPUs (AMD EPYC, Intel Xeon).", "rev-vdW-DF2 single point on a slab, with a search for lower electronic states, 4 runs (72 to 85 atoms): 25 to 1,128 s each on 16 vCPUs (AMD EPYC, Intel Xeon).", "r²SCAN+rVV10 single point on a slab, with a search for lower electronic states, 2 runs (72 to 85 atoms): 122 to 261 s each on 16 vCPUs (AMD EPYC).", "optB88-vdW single point on a slab, with a search for lower electronic states, 2 runs (72 to 85 atoms): 38 to 64 s each on 16 vCPUs (AMD EPYC).", "RPBE single point on a slab, with a search for lower electronic states, 2 runs (72 to 85 atoms): 29 to 52 s each on 16 vCPUs (AMD EPYC).", "rev-vdW-DF2 force constants of an adsorbate by finite differences in the DFT code, 3 runs (85 atoms): 483 to 1,411 s each on 16 vCPUs (AMD EPYC, Intel Xeon)."]}